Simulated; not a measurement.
{"formula": "CaAg2F6", "space_group": "P-1", "property": "band gap", "method": {"name": "HSE06, without phonons or spin–orbit coupling", "program": "dft", "known_error": "We have no test on such magnets, and in our tests on 44 magnetic insulators of 3d metals HSE06 missed the measured gap by 0.7 eV on average."}, "notes": ["Whether the gap is direct is judged in the zone of the magnetic cell, which is twice as large as the crystal's primitive cell and folds its bands.", "The remaining notes are on the crystal's structure and ground state.", "A non-collinear magnetic order, of which none was calculated, may be lower.", "r²SCAN+rVV10 can choose the wrong magnetic order, or give one to a crystal that really has none."], "values": {"band_gap_eV": 2.85, "gap_type": "indirect", "least_direct_gap_eV": 2.94, "sizes_of_the_largest_moments_within_atomic_spheres_μB": {"Ag": 0.62, "F": 0.11}}, "structure": {"cell": {"a": 3.901, "b": 5.446, "c": 6.263, "alpha": 105.08, "beta": 105.42, "gamma": 97.68}, "sites": [["Ag", "2i", 0.3488, 0.3353, 0.6681], ["Ca", "1a", 0, 0, 0], ["F", "2i", 0.1332, 0.8844, 0.3377], ["F", "2i", 0.1941, 0.3868, 0.3277], ["F", "2i", 0.4683, 0.7577, 0.0144]], "relaxed_in": "r²SCAN+rVV10", "starting_structure": "a calculated one from the Alexandria database"}, "ground_state": {"method": "r²SCAN+rVV10", "program": "dft", "energy_above_hull_meV_per_atom": 52, "band_gap_eV": 1.09, "magnetic_order": "antiferromagnetic"}, "notes_on_the_results": {"notes": ["The remaining notes are on the crystal's structure and ground state.", "The crystal's relaxation began in space group C2/m with 9 atoms in the primitive cell, and didn't keep that symmetry."]}, "run_times": {"this_property": ["HSE06 single point with band energies (18 atoms, 30 k-points, bands at 8 k-points, spin-polarised): 2.2 min on 16 vCPUs (Intel Xeon).", "PBEsol+U single point (18 atoms, 16 k-points, spin-polarised): 1.9 min on 4 vCPUs (Intel Xeon).", "PBEsol+U single point (18 atoms, 16 k-points, spin-polarised): 21 s on 16 vCPUs (Intel Xeon).", "PBEsol+U search for the lowest filling of the orbitals (18 atoms, 16 k-points, spin-polarised, light settings): 19 s on 4 vCPUs (Intel Xeon).", "HSE06 single point with band energies (18 atoms, 30 k-points, bands at 8 k-points, spin-polarised): 6.3 min on 16 vCPUs (Intel Xeon).", "Together these used 2.5 vCPU-hours."]}}